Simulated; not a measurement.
{"formula": "C8H11ClOPtS", "space_group": "P-1", "property": "Bader charges", "method": {"name": "r²SCAN+rVV10, with Bader's analysis of the density", "program": "our DFT code", "known_error": "In our tests on over 100 crystals, our DFT code's and VASP's mean charges of an element differed by 0.01 e in the median, and by about 0.3 e at most, in perchlorates, where our DFT code's match a calculation with all the electrons."}, "notes": ["Sites are numbered by element in the order of the structure's list, and are given only where an element's atoms differ by 0.05 e or more.", "A Bader charge is not an oxidation state: in a salt it's usually smaller, and in an alloy it also counts how the atoms share the space.", "Our own script averages the atoms' charges, and gives any maximum of the density on a bond between two like atoms of a non-metal or metalloid to those atoms.", "The values leave out spin–orbit coupling.", "The remaining notes are on the crystal's structure and ground state.", "In a crystal of molecules, the gap in r²SCAN+rVV10 was typically 35 to 45% narrower than by G₀W₀ in our tests.", "With spin–orbit coupling a gap in r²SCAN+rVV10 is usually too narrow, so it needn't be nearer the real one than the gap without."], "structure": {"cell": {"a": 5.805, "b": 7.867, "c": 11.275, "alpha": 100.22, "beta": 103.57, "gamma": 93.79}, "sites": [["Pt", "2i", 0.115, 0.4407, 0.3654], ["H", "2i", -0.0168, 0.5556, 0.1151], ["H", "2i", 0.1319, 0.0403, 0.4067], ["H", "2i", 0.1694, 0.2127, 0.7019], ["H", "2i", 0.1981, 0.7254, 0.0012], ["H", "2i", 0.254, 0.9275, 0.2866], ["H", "2i", 0.2844, 0.2862, 0.0915], ["H", "2i", 0.3316, 0.066, 0.1053], ["H", "2i", 0.4264, 0.1113, 0.3988], ["H", "2i", 0.3769, 0.1576, 0.9063], ["H", "2i", 0.3809, 0.3813, 0.5875], ["H", "2i", 0.5145, 0.2459, 0.2164], ["C", "2i", 0.1696, 0.6048, 0.1554], ["C", "2i", 0.2486, 0.0526, 0.3452], ["C", "2i", 0.2872, 0.5737, 0.2715], ["C", "2i", 0.2903, 0.7, 0.0908], ["C", "2i", 0.338, 0.1989, 0.1553], ["C", "2i", 0.3548, 0.2634, 0.7424], ["C", "2i", 0.4715, 0.2344, 0.8583], ["C", "2i", 0.4744, 0.3589, 0.6777], ["O", "2i", 0.1029, 0.8939, 0.8371], ["S", "2i", 0.1252, 0.1935, 0.2455], ["Cl", "2i", 0.1251, 0.6991, 0.5136]], "relaxed_in": "r²SCAN+rVV10", "starting_structure": "a measured one from the Crystallography Open Database"}, "values": {"mean_charges_e": {"Pt": 0.38, "H": 0.08, "C": -0.11, "O": -1.34, "S": 1.42, "Cl": -0.51}, "charges_of_unlike_sites_e": {"H1": 0.05, "H2": 0.09, "H3": 0.05, "H4": 0.07, "H5": 0.11, "H6": 0.1, "H7": 0.1, "H8": 0.1, "H9": 0.07, "H10": 0.06, "H11": 0.11, "C1": -0.07, "C2": -0.21, "C3": -0.13, "C4": -0.08, "C5": -0.2, "C6": -0.06, "C7": -0.05, "C8": -0.06}, "mean_basin_volumes_Å3": {"Pt": 23.1, "H": 6.3, "C": 11.4, "O": 19.9, "S": 10.1, "Cl": 27.5}}, "ground_state": {"method": "r²SCAN+rVV10", "program": "our DFT code", "energy_above_hull_meV_per_atom": 206, "magnetic_order": "none"}, "notes_on_the_results": {"notes": ["The remaining notes are on the crystal's structure and ground state.", "Its volume ends 6% smaller than in the measured structure from which it began. The calculation leaves out thermal and zero-point expansion."]}, "run_times": {"this_property": ["Our DFT code, r²SCAN+rVV10 single point with Bader charges (46 atoms, 84 k-points): 49 s on 16 vCPUs (Intel Xeon)."]}}